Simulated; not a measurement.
{"formula": "Ba3CaI8", "space_group": "Cm", "property": "Bader charges", "method": {"name": "r²SCAN+rVV10, with Bader's analysis of the density", "program": "our DFT code", "known_error": "In our tests on over 100 crystals, our DFT code's and VASP's mean charges of an element differed by 0.01 e in the median, and by about 0.3 e at most, in perchlorates, where our DFT code's match a calculation with all the electrons."}, "notes": ["A Bader charge is not an oxidation state: in a salt it's usually smaller, and in an alloy it also counts how the atoms share the space.", "Our own script averages the atoms' charges, and gives any maximum of the density on a bond between two like atoms of a non-metal or metalloid to those atoms.", "The values leave out spin–orbit coupling.", "The remaining notes are on the crystal's structure and ground state.", "The gap of a halide in r²SCAN+rVV10 is typically 25 to 35% too narrow, by our tests.", "With spin–orbit coupling a gap in r²SCAN+rVV10 is usually too narrow, so it needn't be nearer the real one than the gap without."], "caution": "The crystal's structure or ground state is in some doubt; see the notes after the results.", "values": {"mean_charges_e": {"Ba": 1.52, "Ca": 1.54, "I": -0.76}, "mean_basin_volumes_Å3": {"Ba": 29.3, "Ca": 15.3, "I": 53.7}}, "structure": {"cell": {"a": 12.6, "b": 10.478, "c": 9.729, "beta": 121.61}, "sites": [["Ba", "2a", 0, 0, 0], ["Ba", "4b", 0.0386, 0.2596, 0.4985], ["Ca", "2a", 0.4459, 0, 0.8854], ["I", "2a", 0.1682, 0, 0.7918], ["I", "2a", 0.3216, 0, 0.3118], ["I", "2a", 0.6545, 0, 0.7981], ["I", "2a", 0.8988, 0, 0.2735], ["I", "4b", 0.067, 0.3049, 0.165], ["I", "4b", 0.3615, 0.2647, 0.6774]], "relaxed_in": "r²SCAN+rVV10", "starting_structure": "a calculated one from the Alexandria database"}, "ground_state": {"method": "r²SCAN+rVV10", "program": "our DFT code", "energy_above_hull_meV_per_atom": 51, "magnetic_order": "none"}, "notes_on_the_results": {"notes": ["The basins leave out 3% of the cell, where the density is under 0.001 electrons per bohr³.", "The remaining notes are on the crystal's structure and ground state.", "Learned potentials relaxed some other structures of this formula and put them higher, and DFT didn't calculate them, so one may still be lower."]}, "run_times": {"this_property": ["Our DFT code, r²SCAN+rVV10 single point with Bader charges (12 atoms, 75 k-points): 34 s on 16 vCPUs (Intel Xeon)."]}}